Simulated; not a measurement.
{"formula": "Pb2CrF7", "space_group": "P2_1/c", "property": "electric field gradients and quadrupole couplings", "method": {"name": "r²SCAN+U (U = 1 eV on Cr)", "program": "dft", "known_error": "In our tests on 74 crystals, none a known magnet or with a U, 83 quadrupole couplings lay typically 10% from the measured ones, but small ones can be far off, and in four salts with nearly degenerate d orbitals Fe's Mössbauer splittings were mostly 1.6 to 3 times too large."}, "notes": ["The gradients are for atoms at rest. Vzz is the tensor's principal value of largest size. A coupling is the size of eQVzz/h, for the isotope's tabulated quadrupole moment Q (Stone, IAEA, INDC(NDS)-0833, 2021). A site's number counts its element's sites in the structure's order.", "Spin–orbit coupling is left out, which can move the gradients at and beside Pb. In our tests it moved some heavy elements' by next to nothing, and Bi's in Bi₂Se₃ by over half.", "We haven't compared a gradient at Pb1 and Pb2 with measurement, so the known error doesn't cover it.", "The gradients are those of the magnetic state, whose order, uneven filling of the orbitals or slight distortion can give a site a gradient or an asymmetry that the structure's symmetry forbids. Where it makes a site's atoms differ, the largest is given. An NQR line leaves out the hyperfine field of that order, which would split it.", "The remaining notes are on the crystal's structure and ground state.", "In our tests on five chlorides and bromides, the gap in r²SCAN with a U was up to 1.5 eV too narrow. We have tested no fluoride, whose gap may be several eV too narrow.", "With spin–orbit coupling a gap in r²SCAN+U is usually too narrow, so it needn't be nearer the real one than the gap without.", "r²SCAN+U can choose the wrong magnetic order, or give one to a crystal that really has none."], "caution": "Some of these results are doubtful; see the notes after them.", "values": {"sites": {"Pb1": {"Vzz_1e21_V_per_m2": -16.2, "asymmetry": 0.37}, "Pb2": {"Vzz_1e21_V_per_m2": -9.9, "asymmetry": 0.2}, "Cr": {"Vzz_1e21_V_per_m2": -0.95, "asymmetry": 0.97, "isotope": "53Cr", "quadrupole_coupling_size_MHz": 3.43, "highest_NQR_line_MHz": 1.96}, "F1": {"Vzz_1e21_V_per_m2": 8.71, "asymmetry": 0.29}, "F2": {"Vzz_1e21_V_per_m2": 7.33, "asymmetry": 0.67}, "F3": {"Vzz_1e21_V_per_m2": -5.35, "asymmetry": 0.52}, "F4": {"Vzz_1e21_V_per_m2": 7.51, "asymmetry": 0.58}, "F5": {"Vzz_1e21_V_per_m2": 7.69, "asymmetry": 0.32}, "F6": {"Vzz_1e21_V_per_m2": 6.98, "asymmetry": 0.38}, "F7": {"Vzz_1e21_V_per_m2": 6.58, "asymmetry": 0.33}}}, "structure": {"cell": {"a": 5.47, "b": 11.262, "c": 9.47, "beta": 91.2}, "sites": [["Pb", "4e", 0.2181, 0.1896, 0.0558], ["Pb", "4e", 0.241, 0.5606, 0.1376], ["Cr", "4e", 0.3008, 0.6329, 0.7055], ["F", "4e", 0.04, 0.7403, 0.7566], ["F", "4e", 0.0862, 0.0022, 0.1964], ["F", "4e", 0.1178, 0.1125, 0.505], ["F", "4e", 0.2103, 0.674, 0.5161], ["F", "4e", 0.4029, 0.5952, 0.8948], ["F", "4e", 0.4421, 0.0352, 0.8565], ["F", "4e", 0.471, 0.2368, 0.288]], "relaxed_in": "r²SCAN+U (U = 1 eV on Cr)", "starting_structure": "a measured one from the Crystallography Open Database"}, "ground_state": {"method": "r²SCAN+U", "program": "dft", "energy_above_hull_meV_per_atom": 0, "magnetic_order": "ferromagnetic", "kind_of_order_is_decided_in_this_method": false}, "notes_on_the_results": {"notes": ["By Löwdin's projections, Cr's d orbitals hold 4.07 electrons, and dxy + dx²−y² − (dxz + dyz)/2 − dz² is +0.01, with z along the axis of Vzz. These counts move charge from anions to cations, so they compare only between sites with like neighbours, and to about 0.03 electron. A positive imbalance makes Vzz more positive, but uneven p orbitals, which aren't counted, often outweigh it.", "Where the asymmetry is near 1, Vzz's sign and axis say little.", "The remaining notes are on the crystal's structure and ground state.", "The magnetic order is undecided, since the lowest states are too close to rank with confidence.", "The gap depends on the order: in r²SCAN+U and on the same k-points, another state, with opposed spins and no net moment, has a gap that is 0.18 eV wider.", "The ground state's band edges weren't searched for again with spin–orbit coupling, so its gap with that may be too wide."]}, "run_times": {"this_property": ["r²SCAN+U single point with electric field gradients (40 atoms, 64 k-points, spin-polarised): 72 s on 16 vCPUs (AMD EPYC).", "r²SCAN+U single point (40 atoms, 64 k-points, spin-polarised): 91 s on 16 vCPUs (AMD EPYC).", "Together these used 43 vCPU-minutes."]}}